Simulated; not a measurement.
{"formula": "C2H10Li2N2O8S2", "space_group": "C2/c", "property": "effective masses", "method": {"name": "r²SCAN+rVV10 without spin–orbit coupling or phonons, as the bare bands' conductivity masses, averaged over each edge's carriers at 300 K", "program": "The DFT code and BoltzTraP2 26.3.1", "known_error": "We have no test on bands as narrow as its holes', whose masses depend strongly on the functional, and whose real carriers often hop as small polarons, while in our tests the electrons' masses of 12 semiconductors were 8% off HSE06's."}, "notes": ["The layers lie in the bc plane.", "A carrier's mass is the harmonic mean over directions.", "The distance to the next band is the least at one k-point, among the states within 0.1 eV of the edge.", "A density-of-states mass gives the effective density of states at 300 K, and can lie under the conductivity mass where a band isn't parabolic.", "Coordinates of k are in the reciprocal axes of the conventional cell.", "The remaining notes are on the crystal's structure and ground state.", "The gap in r²SCAN+rVV10 is typically 20 to 30% too narrow, by our tests."], "caution": "Some of these results are doubtful; see the notes after them.", "values": {"electron_mass_mₑ": 0.97, "electron_masses_by_direction_mₑ": {"along b": 0.63, "at 2° from c": 0.87, "at 2° from the normal to the bc plane": 2.8}, "electron_mass_within_layers_mₑ": 0.73, "electron_density_of_states_mass_mₑ": 1.2, "effective_density_of_conduction_states_at_300_K_per_cm3": 3.3e+19, "conduction_bottom_at": "Γ", "distance_to_the_next_conduction_band_eV": 0.3, "hole_mass_mₑ": 28, "hole_masses_by_direction_mₑ": {"along b": 18, "at 29° from [101]": 35, "at 4° from [10−1]": 43}, "hole_mass_within_layers_mₑ": 25, "hole_density_of_states_mass_mₑ": 20, "effective_density_of_valence_states_at_300_K_per_cm3": 2.3e+21, "valence_top_at": "zone-boundary point k = (0.5, 0.5, 0)", "distance_to_the_next_valence_band_eV": 0.0}, "structure": {"cell": {"a": 18.25, "b": 4.819, "c": 10.123, "beta": 99.85}, "sites": [["Li", "8f", 0.2469, 0.0544, 0.1494], ["C", "8f", 0.0127, 0.4904, 0.0753], ["O", "8f", 0.0883, 0.0312, 0.7872], ["O", "8f", 0.1592, 0.0262, 0.0133], ["O", "8f", 0.1639, 0.3658, 0.3674], ["O", "8f", 0.2234, 0.0637, 0.8225], ["N", "8f", 0.0948, 0.4855, 0.6068], ["H", "8f", -0.0024, 0.2912, 0.1148], ["H", "8f", 0.0111, 0.3424, 0.8726], ["H", "8f", 0.113, 0.2926, 0.5827], ["H", "8f", 0.1134, 0.4844, 0.2083], ["H", "8f", 0.1198, 0.3655, 0.0561], ["S", "8f", 0.1574, 0.0576, 0.3705]], "relaxed_in": "r²SCAN+rVV10", "starting_structure": "a measured one from the Crystallography Open Database"}, "ground_state": {"method": "r²SCAN+rVV10", "program": "dft", "energy_above_hull_meV_per_atom": 52, "magnetic_order": "none"}, "notes_on_the_results": {"notes": ["A check of the slopes at some points suggests that the interpolation makes the holes about 12% too heavy."]}, "run_times": {"this_property": ["r²SCAN+rVV10 single point with band energies, 6 runs (52 atoms, 25 k-points): from 7 s (bands at 1 k-point) to 53 s (bands at 320 k-points) on 16 vCPUs (AMD EPYC), summing to 3.0 min.", "BoltzTraP2, band interpolation and Boltzmann transport (52 atoms, 12 bands, 483 irreducible k-points): 8 s on 4 vCPUs (AMD EPYC).", "Together these used 49 vCPU-minutes."]}}